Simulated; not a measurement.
{"formula": "C3H5N3O5Sr", "space_group": "Ima2", "property": "effective masses", "method": {"name": "r²SCAN+rVV10 without spin–orbit coupling or phonons, as the bare bands' conductivity masses, averaged over each edge's carriers at 300 K", "program": "The DFT code and BoltzTraP2 26.3.1"}, "notes": ["A carrier's mass is the harmonic mean over directions.", "The distance to the next band is the least at one k-point, among the states within 0.1 eV of the edge.", "Values are capped at 50 mₑ. A heavier mass is only rough, and the interpolation's noise can make it far too light.", "Coordinates of k are in the reciprocal axes of the conventional cell.", "The remaining notes are on the crystal's structure and ground state.", "The gap in r²SCAN+rVV10 is typically 20 to 30% too narrow, by our tests."], "caution": "Some of these results are doubtful; see the notes after them.", "structure": {"cell": {"a": 14.45, "b": 6.94, "c": 6.115}, "sites": [["Sr", "4a", 0, 0, -0.0001], ["C", "4b", 0.25, 0.0311, 0.1386], ["C", "8c", 0.1669, 0.1828, 0.6345], ["O", "4b", 0.25, 0.6505, 0.6593], ["O", "8c", 0.0746, 0.6942, 0.8454], ["O", "8c", 0.0924, 0.0891, 0.6404], ["N", "4b", 0.25, 0.0852, 0.6352], ["N", "8c", 0.1673, 0.1251, 0.1301], ["H", "4b", 0.25, 0.5617, 0.1407], ["H", "8c", 0.0794, 0.5934, 0.9587], ["H", "8c", 0.137, 0.6981, 0.7811]], "relaxed_in": "r²SCAN+rVV10", "starting_structure": "a calculated one from the Open Quantum Materials Database"}, "values": {"electron_mass_mₑ": 8.2, "electron_masses_by_direction_mₑ": {"along c": 3.0, "along b": 49, "along a": "over 50"}, "electron_density_of_states_mass_mₑ": 11, "effective_density_of_conduction_states_at_300_K_per_cm3": 8.8e+20, "conduction_bottom_at": "zone-boundary point k = (1, 0, 0)", "distance_to_the_next_conduction_band_eV": 0.35, "hole_mass_mₑ": 12, "hole_masses_by_direction_mₑ": {"along a": 8.7, "along b": 14, "along c": 16}, "hole_density_of_states_mass_mₑ": 15, "effective_density_of_valence_states_at_300_K_per_cm3": 1.5e+21, "valence_top_at": "zone-boundary point k = (1, 0, 0)", "distance_to_the_next_valence_band_eV": 0.0}, "ground_state": {"method": "r²SCAN+rVV10", "program": "dft", "energy_above_hull_meV_per_atom": 31, "magnetic_order": "none"}, "notes_on_the_results": {"notes": ["Electrons, whose edge lies at the zone-boundary point k = (1, 0, 0): 3.05 mₑ along c, 48.6 along b and 60 along a, with a harmonic mean of 8.21. Their density-of-states mass, with all bands and valleys, is 10.8 mₑ. At the edge's own wavevector, the next band lies 0.48 eV higher. Among the states within 0.1 eV of the edge, that vertical distance falls to about 0.35 eV."], "on_the_method": {"known_error": "We have no test on bands as narrow as its electrons' and holes', whose masses depend strongly on the functional, and whose real carriers often hop as small polarons."}}, "run_times": {"this_property": ["r²SCAN+rVV10 single point with band energies, 5 runs (34 atoms, 32 k-points): from 22 s (bands at 34 k-points) to 2.1 min (bands at 208 k-points) on 16 vCPUs (Intel Xeon), summing to 5.9 min.", "BoltzTraP2, band interpolation and Boltzmann transport (34 atoms, 9 bands, 313 irreducible k-points): 11 s on 4 vCPUs (AMD EPYC).", "Together these used 95 vCPU-minutes."]}}